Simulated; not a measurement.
{"formula": "K2ReBr6", "space_group": "Fm-3m", "property": "electronic permittivity and Born charges", "method": {"name": "HSE06 perturbation theory, with the ions held, on the structure from r²SCAN+rVV10, in its magnetic order and averaged over that order's domains", "program": "dft", "known_error": "In our tests of HSE06 on 15 magnetic insulators, beside four in which it gave no value or didn't finish, the electronic permittivity was typically 6% from the measured one, and no crystal's mean error was much over 10%, except in two compounds of Eu, whose values were 20 and 51% too high, but no tested crystal had a moment on a 4d or 5d metal."}, "notes": ["The indices and the reflectance, at normal incidence, hold well below the gap and above the vibrations, and the polarisability is by Clausius and Mossotti's relation.", "Tensors have x along a and y in the plane of a and b, and a Born tensor is that of the atom at its site's listed position, with a row for each direction of the field.", "The values leave out spin–orbit coupling.", "The remaining notes are on the crystal's structure and ground state.", "Without a U, the gap in r²SCAN+rVV10 of a compound with moments on an open d shell can be several times too narrow.", "The magnetic orders were compared without spin–orbit coupling, which is strong on Re, and can change which is lowest.", "r²SCAN+rVV10 can choose the wrong magnetic order, or give one to a crystal that really has none."], "caution": "Some of these results are doubtful; see the notes after them.", "values": {"electronic_permittivity": 3.59, "refractive_index": 1.9, "principal_refractive_indices": [1.895, 1.895, 1.895], "birefringence": 0.0, "reflectance_below_the_gap": 0.096, "electronic_polarisability_Å3_per_formula_unit": 30.2, "electronic_permittivity_tensor": [[3.59, 0, 0], [0, 3.59, 0], [0, 0, 3.59]], "born_charges_e": [{"site": "K", "mean": 1.29}, {"site": "Re", "mean": 3.32}, {"site": "Br", "mean": -0.98, "tensor": [[-1.86, 0, 0], [0, -0.54, 0], [0, 0, -0.54]]}]}, "structure": {"cell": {"a": 10.303}, "sites": [["K", "8c", 0.25, 0.25, 0.25], ["Re", "4a", 0, 0, 0], ["Br", "24e", 0.2439, 0, 0]], "relaxed_in": "r²SCAN+rVV10", "starting_structure": "a measured one from the Crystallography Open Database"}, "ground_state": {"method": "r²SCAN+rVV10", "program": "dft", "energy_above_hull_meV_per_atom": 0, "magnetic_order": "antiferromagnetic"}, "notes_on_the_results": {"notes": ["Those differ slightly, which adds to the error of any difference between the runs, and can by itself fail a check.", "The field's k-mesh was a little too coarse. So HSE06's response is corrected by half of the change that PBEsol+U shows from that mesh to a converged one, since HSE06's electronic permittivity changed by about that share in our tests. Uncorrected, the mean electronic permittivity is 3.52.", "The structure's stability wasn't tested in HSE06. In r²SCAN+rVV10 a vibration at Γ is imaginary, at 27i cm⁻¹."]}, "run_times": {"this_property": ["HSE06 single point (18 atoms, 8 k-points, spin-polarised): 13 s on 16 vCPUs (AMD EPYC).", "HSE06 DFPT permittivity and Born charges with their ground state (18 atoms, 8 k-points, spin-polarised): 5.8 min on 32 vCPUs (AMD EPYC).", "PBEsol+U single point, 2 runs (18 atoms, spin-polarised): 13 s (36 k-points) and 32 s (72 k-points) on 4 vCPUs.", "PBEsol+U single point with band energies, 2 runs (18 atoms, 72 k-points, spin-polarised): 13 s (bands at 22 k-points) and 15 s (bands at 29 k-points) on 16 vCPUs (Intel Xeon).", "PBEsol+U DFPT permittivity and Born charges with their ground state (18 atoms, 8 k-points, spin-polarised): 27 s on 16 vCPUs (AMD EPYC).", "PBEsol+U DFPT permittivity and Born charges with their ground state (18 atoms, 36 k-points, further k-points of its own for the field's response, spin-polarised): 42 s on 16 vCPUs (AMD EPYC).", "Together these used 3.6 vCPU-hours."]}}